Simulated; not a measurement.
{"formula": "AgCuHfSe3", "space_group": "Cmcm", "property": "Bader charges", "method": {"name": "r²SCAN, with Bader's analysis of the density", "program": "our DFT code", "known_error": "In our tests on over 100 crystals, our DFT code's and VASP's mean charges of an element differed by 0.01 e in the median, and by about 0.3 e at most, in perchlorates, where our DFT code's match a calculation with all the electrons."}, "notes": ["A Bader charge is not an oxidation state: in a salt it's usually smaller, and in an alloy it also counts how the atoms share the space.", "Our own script averages the atoms' charges, and gives any maximum of the density on a bond between two like atoms of a non-metal or metalloid to those atoms.", "The values leave out spin–orbit coupling.", "The remaining notes are on the crystal's structure and ground state.", "r²SCAN puts Cu's and Ag's filled d levels too high, so such a compound's gap is typically 0.6 to 1.1 eV too narrow, and can close."], "structure": {"cell": {"a": 3.771, "b": 12.986, "c": 10.145}, "sites": [["Ag", "4c", 0, 0.2295, 0.25], ["Cu", "4c", 0, 0.5352, 0.25], ["Hf", "4a", 0, 0, 0], ["Se", "4c", 0, 0.9133, 0.25], ["Se", "8f", 0, 0.3608, 0.555]], "relaxed_in": "r²SCAN", "starting_structure": "a calculated one from the Open Quantum Materials Database"}, "values": {"mean_charges_e": {"Ag": 0.49, "Cu": 0.3, "Hf": 2.06, "Se": -0.95}, "mean_basin_volumes_Å3": {"Ag": 19.7, "Cu": 12.7, "Hf": 13.2, "Se": 26.2}}, "ground_state": {"method": "r²SCAN", "program": "our DFT code", "energy_above_hull_meV_per_atom": 60, "magnetic_order": "none"}, "run_times": {"this_property": ["Our DFT code, r²SCAN single point with Bader charges (12 atoms, 160 k-points): 39 s on 4 vCPUs (AMD EPYC)."]}}